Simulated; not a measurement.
{"material": "amorphous Zr₅₀Bi₃₀Pb₂₀ oxide", "nominal_atomic_percent": {"Bi": 11.32, "O": 62.26, "Pb": 7.55, "Zr": 18.87}, "how_its_cells_were_made": "The learned potential PET-MAD-S 1.6 cooled 6 melts of about 101 atoms (starting temperature 4000 to 4500 K) at 89 to 99 K/ps, with its pressure corrected to DFT's, to 45% of their starting temperature, and then to 300 K in a few ps. VASP, in r²SCAN+rVV10 without spin, then relaxed each glass's atoms and volume at 0 K. Springs kept the hot anions from pairing. So fast a quench leaves more disorder than a real glass has, and the composition may really crystallise or unmix.", "cell": "Number 1 of 6. One cell's values scatter about the glass's.", "atoms_in_the_cell": {"Bi": 12, "O": 64, "Pb": 8, "Zr": 19}, "structure": {"method": "A learned potential's quench, last relaxed in r²SCAN+rVV10 by our DFT code.", "cubic_cell_side_angstrom": 11.879, "positions_angstrom": {"Bi": [[9.32, 5.98, 6.28], [10.44, 5.05, 9.61], [5.17, 1.69, 11.14], [11.24, 9.09, 4.53], [3.55, 9.76, 3.64], [7.02, 1.85, 5.53], [7.25, 5.14, 0.48], [11.14, 2.75, 6.81], [5.36, 4.18, 7.47], [8.83, 4.0, 3.82], [2.07, 11.63, 0.13], [7.56, 1.35, 1.97]], "O": [[8.9, 10.46, 9.25], [3.6, 5.89, 0.18], [10.05, 0.25, 11.33], [10.27, 10.58, 3.31], [9.88, 7.97, 5.63], [9.2, 6.03, 3.5], [3.62, 5.31, 2.74], [10.1, 9.32, 0.23], [5.39, 0.16, 0.77], [1.91, 1.66, 7.22], [11.19, 8.14, 2.56], [2.66, 8.0, 2.47], [7.49, 1.85, 11.33], [10.8, 4.35, 5.36], [5.29, 11.16, 3.15], [2.77, 3.67, 10.78], [11.21, 9.45, 8.05], [1.41, 3.51, 2.06], [3.01, 1.46, 4.11], [0.13, 6.31, 0.49], [4.32, 4.13, 5.14], [9.42, 1.48, 6.14], [5.73, 2.08, 3.68], [6.91, 4.82, 4.61], [5.29, 5.52, 9.2], [4.7, 10.64, 7.57], [4.87, 1.84, 6.53], [7.8, 7.08, 7.49], [4.69, 3.12, 1.64], [6.25, 2.68, 8.79], [8.86, 1.13, 9.09], [7.54, 3.69, 2.16], [4.71, 8.9, 0.56], [6.66, 7.03, 11.38], [5.21, 8.55, 3.04], [8.09, 11.26, 1.05], [3.76, 1.08, 9.45], [8.02, 0.61, 4.09], [1.71, 4.0, 5.25], [7.61, 8.69, 1.87], [9.57, 3.74, 8.07], [10.69, 11.09, 5.82], [6.08, 6.02, 2.16], [2.9, 11.12, 2.19], [9.93, 3.06, 10.74], [10.48, 6.54, 7.94], [0.27, 11.62, 1.16], [1.05, 1.02, 10.39], [3.36, 3.79, 7.97], [10.61, 4.07, 2.36], [5.93, 8.42, 8.82], [9.8, 1.16, 2.21], [7.11, 0.28, 7.02], [8.37, 9.8, 6.91], [11.11, 0.48, 8.15], [8.15, 5.0, 9.83], [0.48, 5.82, 3.49], [8.8, 7.75, 9.91], [0.21, 3.16, 9.08], [7.01, 9.77, 11.3], [11.55, 1.9, 4.28], [6.16, 0.04, 9.88], [2.96, 1.54, 0.81], [9.03, 6.32, 0.74]], "Pb": [[0.88, 8.33, 0.85], [3.12, 5.72, 9.83], [0.69, 10.96, 7.24], [11.34, 2.4, 0.99], [4.88, 9.79, 10.17], [6.21, 9.13, 6.7], [2.47, 6.13, 4.5], [7.32, 7.4, 3.75]], "Zr": [[10.83, 6.18, 2.08], [8.1, 2.9, 9.65], [5.4, 4.2, 3.42], [4.36, 7.16, 1.59], [10.08, 0.54, 4.32], [6.13, 10.04, 1.51], [10.98, 1.42, 9.93], [0.36, 3.79, 3.82], [4.17, 0.99, 2.55], [5.26, 0.52, 8.05], [9.51, 8.57, 8.14], [8.42, 8.23, 11.88], [9.15, 11.61, 7.46], [8.07, 11.55, 10.71], [10.24, 11.01, 1.26], [3.04, 2.54, 5.76], [2.99, 3.97, 0.98], [6.95, 6.77, 9.35], [2.17, 2.4, 9.12]]}}, "density": {"method": "The volume that VASP's r²SCAN+rVV10 gave after the learned potential's quench.", "known_error": "It was 4% from the measured density (root mean square) in 45 oxide glasses and dense films.", "g_per_cm3": 6.86}, "thermal_conductivity": {"method": "Calculated by the harmonic theory of Allen and Feldman, in r²SCAN+rVV10 without spin, by our plane-wave PAW DFT code. That relaxed the cell's atoms again at its volume, to 0.003 eV/Å, and found its force constants by perturbation theory, at 500 eV and Γ. They were interpolated to 4×4×4 wavevectors, with the long-ranged forces of the Born charges. A mode's diffusivity sums its couplings to the others by the heat flux, and we gave that sum's delta function a Gaussian's standard deviation of 0.9 meV, which is four spacings of the lower half of the modes. The modes have Bose–Einstein statistics, and the structure is frozen at every temperature. Anharmonicity, the long free paths of sound waves, any electrons' heat and a film's interfaces are left out.", "known_error": "It usually reads low, and it failed its check on films. For about 55 bulk oxide glasses at room temperature, it gave a median 0.8 of the measured value, and 0.65 to 1.1 for eight in ten. About a quarter of those were measured as diffusivities, which we multiplied by our own heat capacities. For 19 oxide and nitride films the median was 0.8 too, but that range was 0.5 to 1.6, and it predicted the changes between one laboratory's films no better than assuming none. In–Zn and In–Ga–Zn oxides read 0.45 to 0.75, and no oxide of Hf or Zr could be checked. Other temperatures are nearly unchecked, and the cold values can be much lower still, as Si₃N₄'s was at 100 K.", "at_300_k_w_per_m_k": 0.571, "along_x_y_and_z_at_300_k_w_per_m_k": [0.533, 0.608, 0.572], "by_temperature_w_per_m_k": {"100 K": 0.28, "150 K": 0.394, "200 K": 0.476, "250 K": 0.533, "300 K": 0.571, "400 K": 0.618, "500 K": 0.642, "600 K": 0.657}}, "dielectric_response": {"method": "Perturbation theory in r²SCAN+rVV10 by our DFT code, on a shifted 2×2×2 mesh, with the ions' part from the harmonic modes at Γ. One soft mode can dominate that part in a cell.", "known_error": "These weren't themselves checked against measurements. In 356 oxide cells both constants were a median 2% above those of a method in VASP, whose static constant erred by about 25% against measured oxides. That one was 1.6 to 1.8 times too high for five of nine films with much La or Zr, and only 0.4 to 0.6 of the four highest measured constants, those of Nb₂O₅, SrTa₂O₆, LaLuO₃ and a bismuth borate.", "electronic_dielectric_constant": 4.75, "static_dielectric_constant": 24.5, "mean_born_charges_e": {"Bi": 4.03, "O": -2.64, "Pb": 2.91, "Zr": 5.11}}, "run_times": ["r²SCAN+rVV10 relaxation, perturbation theory with a field and Allen–Feldman sums in our DFT code (103 atoms): 902 s on 16 vCPUs (AMD EPYC)."]}